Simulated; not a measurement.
{"formula": "Li2PdCl5", "space_group": "Cmcm", "property": "relaxed structure and formation energy", "method": {"name": "r²SCAN+rVV10", "program": "dft"}, "notes": ["The hull is built from a list of measured and predicted phases of these elements, in the same method. Most of those were relaxed by a learned potential and then loosely by DFT, which in a few left the potential's cell as it was.", "In our tests the cohesive energies of 22 transition metals missed by 0.4 eV per atom on average, and a compound carries its elements' errors in proportion.", "The states at the Fermi level are averaged over about 0.1 eV.", "A label such as Cl1 counts that element's sites, in the structure's order.", "The formation energy is relative to bcc Li, fcc Pd (ferromagnetic in r²SCAN+rVV10, unlike the real metal; the moments lower that metal by about 10 meV per Pd atom) and Cl₂ molecules.", "Our list of phases has no other structure of this formula, so none was compared."], "caution": "Some of these results are doubtful; see the notes after them.", "values": {"formation_energy_eV_per_atom": -1.366, "energy_above_hull_meV_per_atom": 37, "cohesive_energy_eV_per_atom": 3.15, "band_gap_eV": 0.0, "states_at_fermi_level_per_eV_per_atom": 0.07, "unenhanced_sommerfeld_coefficient_mJ_per_K2_per_mol_of_atoms": 0.17, "density_g_per_cm3": 2.88, "volume_Å3_per_atom": 21.43, "magnetic_order": "none", "dimensions_of_bonding": 3, "is_polar": false, "nearest_neighbours_Å": {"Pd–Cl": 2.3, "Li–Cl": 2.41}, "neighbours": {"Li": "6 Cl at 2.41 to 2.79 Å", "Pd": "6 Cl (2 at 2.30, 2 at 2.36 and 2 at 2.52 Å) [PdCl₆ octahedron, angles 88 to 96°]", "Cl1": "2 Pd at 2.52 Å and 2 Li at 2.53 Å", "Cl2": "1 Pd at 2.30 Å and 2 Li at 2.41 and 2.71 Å", "Cl3": "1 Pd at 2.36 Å and 3 Li (2 at 2.53 and 1 at 2.79 Å)"}, "shortest_distances_of_other_pairs_Å": {"Li–Pd": 3.63, "Li–Li": 3.65}, "lowest_mixture_of_other_formulas": [{"formula": "Li2PdCl6", "space_group": "R-3", "share_of_atoms": 0.562, "formation_energy_eV_per_atom": -1.313, "structure_is_from": "our own calculations"}, {"formula": "LiCl", "space_group": "Fm-3m", "share_of_atoms": 0.25, "formation_energy_eV_per_atom": -2.126, "structure_is_from": "the Materials Project"}, {"formula": "PdCl2", "space_group": "P2_1/c", "share_of_atoms": 0.188, "formation_energy_eV_per_atom": -0.712, "structure_is_from": "the Materials Project"}], "energy_above_that_mixture_meV_per_atom": 37}, "structure": {"cell": {"a": 5.029, "b": 11.918, "c": 11.44}, "sites": [["Li", "8f", 0, 0.163, 0.0714], ["Pd", "4c", 0, 0.8004, 0.25], ["Cl", "4c", 0, 0.2881, 0.25], ["Cl", "8f", 0, 0.0609, 0.6105], ["Cl", "8f", 0, 0.3322, 0.5968]], "relaxed_in": "r²SCAN+rVV10", "before_relaxation": {"source": "a calculated one from the Alexandria database", "space_group": "Cmcm", "cell": {"a": 5.106, "b": 12.792, "c": 11.432}, "sites": [["Li", "8f", 0, 0.1762, 0.0646], ["Pd", "4c", 0, 0.8022, 0.25], ["Cl", "4c", 0, 0.2883, 0.25], ["Cl", "8f", 0, 0.0673, 0.6083], ["Cl", "8f", 0, 0.3236, 0.5965]]}}, "notes_on_the_results": {"notes": ["DFT reaches this structure both by itself and after a learned potential has taken the relaxation's first steps. No distortion of lower symmetry was looked for, except any that an order of spins or orbitals brings, so the crystal may be unstable against one.", "Through its 6 Cl, Li shares edges with 3 Li and 3 Pd, and corners with 3 Li (Li–Cl–Li 108 to 167°) and 1 Pd. Through its 6 Cl, Pd shares edges with 6 Li, and corners with 2 Li and 2 Pd (Pd–Cl–Pd 173°).", "The crystal's strongest bonds, judged by their lengths, formed layers before its relaxation, and now form a three-dimensional network. A bond that joins them, Li–Cl, has shortened from 3.15 to 2.71 Å.", "No lower state came from starting with parallel or opposed spins.", "In our runs, under 1% of the halogen-rich crystals that began from a measured structure were metals without moments. So the real crystal may distort, split its valences or take moments, and have a gap, though HSE06 seldom opened one in such a metal's own structure."], "on_the_method": {"known_error": "On compounds with a large volume per atom in our tests, it missed measured formation enthalpies by 0.06 eV per atom and volumes by 1.7% on average. Its competing phases and elements may have used any of our builds. Put on one zero, their energies agreed within 0.13 meV per atom in nine of ten, but about one magnetic run in fifty ended in another state."}}, "run_times": {"relaxation_and_ground_state": ["The learned potential PET-MAD, first guess at the structure, which DFT may not use (16 atoms): 15 s on 4 vCPUs (AMD EPYC).", "r²SCAN+rVV10 single point, 4 runs (16 atoms): from 11 s (72 k-points, light settings) to 20 s (24 k-points, spin-polarised) on 4 vCPUs (AMD EPYC), summing to 65 s.", "r²SCAN+rVV10 single point, 8 runs: from 6 s (16 atoms, 72 k-points, spin-polarised, light settings) to 18 s (32 atoms, 54 k-points, spin-polarised, light settings) on 16 vCPUs (AMD EPYC), summing to 95 s.", "r²SCAN+rVV10 relaxation, 3 runs (16 atoms): from 8 s (48 k-points, 2 steps) to 14 s (108 k-points, 6 steps) on 16 vCPUs (AMD EPYC), summing to 34 s.", "r²SCAN+rVV10 single point with band energies (16 atoms, 144 k-points, bands at 124 k-points): 15 s on 16 vCPUs (AMD EPYC).", "Together these used 44 vCPU-minutes."]}}